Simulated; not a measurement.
{"property": "binding energies and charge levels of a defect pair", "host": "wurtzite GaN", "formula": "GaN", "space_group": "P6_3mc", "defect": "Al on a site of Ga next to Si on a site of Ga", "symbol": "Al_Ga–Si_Ga", "method": "The defects' values and the gaps are calculated by DFT, and not measured. The main ones are the hybrid HSE06's, with r²SCAN's beside them where those were obtained. The program is the DFT code, a plane-wave PAW code, at 420 eV, with one mean-value k-point in each supercell. In every functional the cell is held at r²SCAN's lattice, and the host's sites and the distances between them are r²SCAN's. At each charge r²SCAN relaxed many starts in the small cell (sites, bonds made or broken, spins and random moves), and the best of those in the main cell. HSE06 then relaxed the best few at the charges that might be stable, with further starts where a carrier might settle on one atom. Charged cells have Kumagai and Oba's correction (Phys. Rev. B 89, 195205), by our own code, with the static permittivity. Band edges are the perfect crystal's in the same functional, a hybrid's from a coarse mesh plus r²SCAN's change to a fine one, and they aren't shifted to the measured gap. As a check of the size, r²SCAN's lowest structures were relaxed again in the large cell. There is no spin–orbit coupling, dispersion term or vibrational energy. Each run's spin is collinear and fixed. Open shells with no net spin were tried only on dangling bonds in a covalent crystal, or where some moments had turned over by themselves. Holes on separate anions were mostly tried only with parallel spins, so their net spin is undecided.", "known_error": "Against 60 measured levels of pairs, most of them in Si and none a deep one in an oxide, this method's HSE06 missed by 0.09 eV on average and by at most 0.42, so close levels or spins may be in the wrong order, and 14 of the 60 came out metastable or at or beyond a band's edge. Against 18 measured binding energies HSE06 missed by 0.21 eV on average and by at most 0.74, nearly always binding too strongly. Other functionals' values weren't checked against measurements. Levels in wide-gap oxides and nitrides are probably less sure, since they move with the share of exact exchange. The large cell moved about 95% of r²SCAN's levels and bindings by 0.09 eV or less, though it tends to move a layered host's further. Searching 61 defects again, with three times the random moves, found a lower state in HSE06 for 5 of them, by 0.2 to 0.5 eV, and at 7 of 183 stable charges.", "definitions": "The two parts are nearest neighbours of their kinds of site, and an interstitial lies beside its partner or on an atom beside it. A binding energy is the separate parts' energy less the pair's, so it's positive where they attract. At a fixed charge the parts share it in the cheapest way that their counted states allow, which may leave a hole (h⁺) or an electron (e⁻) to the crystal. At a given Fermi level each has its own stable charge, and electrons come and go at that level. A neutral defect is the lowest of its neutral state and its charged ones with their carriers given to the crystal, at the band's edge or self-trapped. Each charge has the lowest sites, shape and spin that were found for it, so a level may join states on unlike sites. Levels are thermodynamic. Stable charges, structures and unlabelled values are HSE06's. A level at or just beyond an edge is of a localised state, and may lie inside the real gap, above all where HSE06's is too narrow. Another functional's values are for the same charges, from its own valence band, and may lie outside its own gap. They're left out where no such state was obtained in it, or its lowest isn't counted. A state isn't counted if a carrier has over 30% of its weight spread on the far half of the atoms, so shallow, hydrogen-like levels are missing, and such a donor or acceptor shows as charged across the gap. Nor is one in which the host breaks down at an extreme charge, by joining its anions with more holes than the parts bring or by further atoms leaving their sites, though most that have a milder charge's shape do count, as do most pairs with v_O at +2. Such states weren't searched in full. A state's energy is its cell's less the perfect cell's, with its electrons exchanged at the valence band's top and no reservoir for its atoms. Its nearest atoms are in Å from its middle. An atom's moment is the spin in its share of the cell, which can be a neighbour's dangling bond's. A small v is a vacancy.", "notes_with_values_in_HSE06_unless_they_name_another_method": [], "band_gap_eV": {"HSE06": 3.2, "r2SCAN": 2.35}, "binding_energies": {"at_fixed_charge": [{"reaction": "Al_Ga(0) + Si_Ga(+1) → Al_Ga–Si_Ga(+1)", "binding_eV": {"HSE06": -0.02, "r2SCAN": -0.03, "r2SCAN_in_the_large_cell": -0.02}}], "by_fermi_level_in_HSE06": [{"fermi_level": "the valence band's top", "reaction": "Al_Ga(0) + Si_Ga(+1) → Al_Ga–Si_Ga(+1)", "binding_eV": {"HSE06": -0.02}}, {"fermi_level": "mid-gap", "reaction": "Al_Ga(0) + Si_Ga(+1) → Al_Ga–Si_Ga(+1)", "binding_eV": {"HSE06": -0.02}}, {"fermi_level": "the conduction band's bottom", "reaction": "Al_Ga(0) + Si_Ga(+1) → Al_Ga–Si_Ga(+1)", "binding_eV": {"HSE06": -0.02}}], "between_neutral_defects_in_HSE06": {"binding_eV": {"HSE06": -0.02}, "with_their_carriers_in_the_crystal": ["Al_Ga–Si_Ga(+1)", "Si_Ga(+1)"]}, "further_apart_in_r2SCAN": {"charge": 1, "about": "Some pairings beyond nearest neighbours, on the nearest pair's kinds of site, each relaxed once at its spin, with no search. A negative energy means that it's bound more strongly.", "pairings": [{"sites_apart_Å": 4.5, "energy_above_the_nearest_pair_eV": {"r2SCAN": -0.04}}, {"sites_apart_Å": 4.5, "energy_above_the_nearest_pair_eV": {"r2SCAN": -0.03}}]}}, "stable_charges_in_HSE06": [1], "charge_transition_levels": [], "parts_alone": {"Al_Ga": {"stable_charges_in_HSE06": [0], "charge_transition_levels": []}, "Si_Ga": {"stable_charges_in_HSE06": [1], "charge_transition_levels": []}}, "states": [{"method": "HSE06", "charge": 1, "stable_for_fermi_levels_eV": [0.0, 3.2], "net_spin_μB": 0, "structure": "One Al lies on a 4-fold site of Ga, with 4 N at 1.88 to 1.95 Å. One Si lies on a 4-fold site of Ga, with 4 N at 1.78 to 1.79 Å. Those two atoms are 3.15 Å apart.", "energy_eV": {"HSE06": 6387.527}, "of_which_Kumagai_Oba_correction_eV": 0.099, "nearest_atoms": ["Al -0.79 0.46 1.28", "Si 0.79 -0.46 -1.28", "N -0.66 0.38 -1.87", "N 2.25 0.38 -1.86", "N 0.80 -2.14 -1.86", "N 0.76 -0.44 0.52", "N -2.34 -0.44 0.68", "N -0.79 2.25 0.68", "N -0.78 0.45 3.18"]}], "search": {"charges_tried": [-1, 0, 1, 2, 3], "r2SCAN_relaxations_in_the_small_cell": 211, "r2SCAN_relaxations_in_the_main_cell": 5, "HSE06_relaxations": 1}, "host_crystal": {"lattice": "relaxed in r²SCAN", "primitive_cell_Å": ["3.1830 0.0000 0.0000", "-1.5915 2.7566 0.0000", "0.0000 0.0000 5.1833"], "atoms_Å": ["Ga 0.0000 1.8377 0.0001", "Ga 1.5915 0.9189 2.5917", "N 0.0000 1.8377 1.9530", "N 1.5915 0.9189 4.5447"], "static_permittivity_in_r2SCAN_xx_yy_zz": [9.6, 9.6, 10.6], "supercells": {"small": {"atoms": 72, "nearest_image_Å": 9.9}, "main": {"atoms": 156, "nearest_image_Å": 12.6, "matrix": [[3, -1, 1], [-2, -3, 2], [1, -2, -2]], "k_point": [0.23, 0.27, 0.25]}, "large": {"atoms": 312, "nearest_image_Å": 16.4}}}, "run_times": ["search of many r²SCAN relaxations, four at a time, in the small cell, 8 runs (72 atoms): 645 to 817 s each on 16 vCPUs (AMD EPYC).", "r²SCAN relaxation, in the main cell, 10 runs: 49 to 153 s each on 8 vCPUs (AMD EPYC, Intel Xeon).", "HSE06 band edges, in the primitive cell (4 atoms): 11 s on 32 vCPUs (AMD EPYC).", "r²SCAN band edges, in the primitive cell, 2 runs (4 atoms): 6 to 9 s each on 32 vCPUs (AMD EPYC).", "HSE06 relaxation, in the main cell, 2 runs: 6 to 7 s each on one H100.", "r²SCAN relaxation, in the large cell: 58 s on 32 vCPUs (AMD EPYC).", "r²SCAN relaxation, in the large cell: 6 s on one H100."]}